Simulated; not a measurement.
{"formula": "Sn3B3O7F", "space_group": "Pna2_1", "property": "elastic stiffness", "method": {"name": "r²SCAN, from the stresses under strains of about 1% with the atoms relaxed, at 0 K", "program": "dft", "known_error": "In our tests of r²SCAN on semiconductors and insulators without moments, the bulk modulus was typically 6% from the measured one (167 crystals), and the shear modulus 4%, mostly too high (57)."}, "notes": ["The constants are the independent ones, in Voigt's notation, with x along a and y in the plane of a and b.", "The first three moduli are a polycrystal's, as Hill's means of Reuss's and Voigt's bounds, and they give the sound speeds and the Debye temperature. The hydrostatic bulk modulus is a single crystal's, in the limit of zero pressure. The minimum conductivity is Cahill's estimate of what vibrations alone would carry in the same solid fully disordered, at high temperature, and isn't the crystal's.", "An elastically stable crystal can still have unstable vibrations.", "The values leave out spin–orbit coupling.", "The remaining notes are on the crystal's structure and ground state.", "The gap in r²SCAN is typically 20 to 30% too narrow, by our tests."], "values": {"bulk_modulus_GPa": 26.6, "shear_modulus_GPa": 16.3, "young_modulus_GPa": 40.7, "poisson_ratio": 0.25, "elastically_stable": true, "elastic_constants_GPa": {"C11": 46.1, "C12": 17.4, "C13": 17.8, "C22": 72.4, "C23": 5.9, "C33": 43.0, "C44": 19.3, "C55": 12.7, "C66": 13.4}, "density_g_per_cm3": 3.91, "hydrostatic_bulk_modulus_GPa": 26.1, "bulk_modulus_bounds_GPa": [26.1, 27.1], "shear_modulus_bounds_GPa": [15.5, 17.1], "universal_anisotropy_index": 0.54, "bulk_over_shear_modulus": 1.63, "young_moduli_along_x_y_z_GPa": [35.6, 65.8, 36.1], "linear_compressibilities_along_x_y_z_per_TPa": [11.4, 9.67, 17.2], "longitudinal_sound_speed_km_per_s": 3.52, "transverse_sound_speed_km_per_s": 2.04, "mean_sound_speed_km_per_s": 2.27, "debye_temperature_K": 269, "minimum_lattice_thermal_conductivity_W_per_m_K": 0.67}, "structure": {"cell": {"a": 9.305, "b": 7.734, "c": 12.263}, "sites": [["Sn", "4a", 0.0161, 0.1741, 0.0193], ["Sn", "4a", -0.0155, 0.3715, 0.5], ["Sn", "4a", 0.2212, 0.3985, 0.2487], ["B", "4a", 0.17, 0.4239, 0.8203], ["B", "4a", 0.2215, 0.7667, 0.1723], ["B", "4a", 0.2065, 0.5718, 0.6402], ["O", "4a", 0.0755, 0.5901, 0.5752], ["O", "4a", 0.1206, 0.4208, 0.924], ["O", "4a", 0.1646, 0.6133, 0.1369], ["O", "4a", 0.1691, 0.5701, 0.7581], ["O", "4a", 0.1961, 0.2182, 0.1215], ["O", "4a", 0.2236, 0.9084, 0.1074], ["O", "4a", 0.221, 0.2695, 0.7763], ["F", "4a", 0.0743, 0.9268, 0.684]], "relaxed_in": "r²SCAN", "starting_structure": "a calculated one from the Open Quantum Materials Database"}, "ground_state": {"method": "r²SCAN", "program": "dft", "energy_above_hull_meV_per_atom": 0, "magnetic_order": "none"}, "run_times": {"this_property": ["r²SCAN relaxation in a fixed cell for the elastic constants, 7 runs (56 atoms, 24 k-points): from 50 s (4 steps) to 3.4 min (8 steps) on 16 vCPUs (Intel Xeon), summing to 15 min."]}}